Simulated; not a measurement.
{"material": "Mo(110) on SiO₂(101) (α-cristobalite structure)", "family": "metal films on oxides and halides", "design": {"metal": "Mo(110)", "substrate": "cristobalite-SiO2(101)"}, "interface": "Mo(110) on SiO₂(101) (α-cristobalite structure)", "metal_structure": "bcc", "model": "A clean film on a clean face, at 0 K. It is strained to a common cell with at least six of its atoms to a layer, and never to a smaller one or a multiple of that, even where the two lattices match, so it usually meets the face at many different sites. The work of adhesion is the work to part them, or twice the metal's surface energy if that is less. The contact angle follows from it by the Young–Dupré equation.", "method": "r²SCAN+rVV10 with PAW, in the DFT code. The learned potential PET-MAD searched for the face's reconstruction and the film's placing, and DFT relaxed the lowest that it found, with the ceramic's lower half held and the film's outer layers rigid. There is no dipole correction. The search had left different reconstructions on the slab's top and its underside, and the film was laid on each. The first is the top's, and the second is the underside's, copied to the top. The work is counted from the more stable interface, which is the second, to the lower of the two bare slabs and of the two free films. The structures, the distances and the work before the sides relax are that interface's. The ceramic's surface energy is that of a slab with the lower of those two reconstructions on both sides, by r²SCAN+rVV10, with its own PAW datasets and a smooth cutoff centred on 540 eV. The metal's surface energy is for the film's own strain, by r²SCAN+rVV10, with its own PAW datasets and a smooth cutoff centred on 450 eV. The crystal was strained in the plane as the film is, and its planes' spacing was relaxed. A slab of eight such planes, with one cell in the plane and so no room to reconstruct, was relaxed, and counted from that crystal. With no strain that method gives 3.37 J/m², against 3.37 at 450 eV in the DFT code. Each material's crystal and the ceramic's surface energy were calculated once beforehand, and aren't among this design's timed runs. The crystals are from the DFT code.", "check_against_measurements": {"summary": "The work of adhesion was compared with published wetting, mostly read at second hand (Harding 1970, Ogino 1973, Li 1992, Gladkikh 2015, and others). Nearly all is of liquid drops, whose works were divided by 0.78, the median ratio of the liquids' measured tensions to the calculated surface energies. On 46 pairs, changes were 0.73 J/m² off, against 0.84 for predicting none, but changes of substrate alone were no better than predicting none, and Fe, Co and Ni on silica came out about 1 J/m² too low. So the least change is supported only for a change of metal. A single contact angle, fitted to all pairs, does better, at 0.60. Pairs that reacted in the laboratory were left out, though some are allowed here, such as Ti on MgO. The angle was not scored, and the height and the barrier are unchecked. Three pairs that were found later, on Y₂O₃ and BaTiO₃, were missed by 0.4 to 0.6 J/m², and leave those figures nearly as they are. Only 16 of the listed crystals were compared, so the rest are unchecked, as are films of Sb, Bi and compounds.", "properties": {"work of adhesion": {"bar": "missed, with an error in a change of 0.73 J/m² where at most 0.45 was allowed, and 73% of signs right where 80% were needed", "least_change_taken_as_resolved": "0.8 J/m²"}}, "failed": {"a work of adhesion's change between two substrates": "an error in a change of 0.68 J/m², against a bar of 0.45 and 0.60 for predicting no change"}}, "caution": "Some of these results are doubtful; see the notes after them.", "work_of_adhesion_J_per_m2": null, "work_to_part_J_per_m2": null, "work_to_part_before_sides_relax_J_per_m2": null, "work_to_part_by_PET_MAD_J_per_m2": null, "given_back_as_sides_relax_J_per_m2": null, "contact_angle_degrees": null, "metal_surface_energy_J_per_m2": 3.3, "ceramic_surface_energy_mean_of_both_faces_J_per_m2": 0.78, "first_layer_above_highest_ceramic_atom_angstrom": null, "first_layer_to_nearest_ceramic_atom": null, "in_the_top_angstrom_of_a_cell_of_the_bare_face": "1 O, for the reconstruction under the film", "area_angstrom2": 81.6, "film_principal_strains": [0.0655, -0.0031], "angle_as_laid_between_film_shortest_in_plane_bond_and_face_shortest_repeat_degrees": 15.8, "k_mesh": [3, 3, 1], "electron_barrier_with_HSE06_edges_eV": null, "ceramic_HSE06_gap_on_its_mesh_eV": 7.63, "barrier_range_over_the_middle_atoms_eV": null, "barrier_definition": "The bulk's HSE06 conduction edge, lined up on the electrostatic potential at the slab's middle atoms, less the slab's r²SCAN+rVV10 Fermi level. The range is the span of those atoms' line-ups. That span is between single sites of a thin, relaxed slab, and isn't the mean's error. In 173 test designs the innermost atoms alone moved the mean by at most about 0.25 eV.", "crystals": ["SiO₂ is indexed in P41212, with a = 4.897 Å, c = 6.746 Å, as DFT relaxed it. It started from the Crystallography Open Database's entry 9009686, which PET-MAD relaxed first."], "structure_relaxed_by_PET_MAD": {"cell_angstrom": [[-8.336, 0.0, 0.0], [0.0, -9.794, 0.0], [0.0, 0.0, 35.271]], "elements": ["O", "O", "O", "O", "Si", "Si", "O", "O", "Si", "Si", "O", "O", "O", "O", "Si", "Si", "O", "O", "Si", "Si", "O", "O", "O", "O", "O", "O", "O", "O", "Si", "Si", "O", "O", "Si", "Si", "O", "O", "O", "O", "Si", "Si", "O", "O", "Si", "Si", "O", "O", "O", "O", "O", "O", "O", "O", "Si", "Si", "O", "O", "Si", "Si", "O", "O", "O", "O", "Si", "Si", "O", "O", "Si", "Si", "O", "O", "O", "O", "O", "O", "O", "O", "Si", "Si", "O", "O", "Si", "Si", "O", "O", "O", "O", "Si", "Si", "O", "O", "Si", "Si", "O", "O", "O", "O", "Mo", "Mo", "Mo", "Mo", "Mo", "Mo", "Mo", "Mo", "Mo", "Mo", "Mo", "Mo", "Mo", "Mo", "Mo", "Mo", "Mo", "Mo", "Mo", "Mo", "Mo", "Mo", "Mo", "Mo", "Mo", "Mo", "Mo", "Mo", "Mo", "Mo", "Mo", "Mo", "Mo", "Mo", "Mo", "Mo", "Mo", "Mo", "Mo", "Mo", "Mo", "Mo", "Mo", "Mo"], "positions_angstrom": [[-5.527, -2.092, 5.5], [-5.527, -6.988, 5.5], [-7.74, -3.398, 6.55], [-7.74, -8.296, 6.55], [-0.417, -3.938, 7.697], [-0.417, -8.835, 7.697], [-0.844, -0.573, 7.425], [-0.844, -5.47, 7.425], [-4.929, -1.136, 6.72], [-4.929, -6.033, 6.72], [-5.401, -4.517, 6.678], [-5.401, -9.414, 6.678], [-5.673, -2.089, 7.857], [-5.673, -6.986, 7.857], [-6.161, -3.112, 6.639], [-6.161, -8.008, 6.639], [-1.748, -3.034, 7.692], [-1.748, -7.931, 7.692], [-2.122, -1.474, 7.845], [-2.122, -6.371, 7.845], [-3.333, -1.141, 6.838], [-3.333, -6.038, 6.838], [-7.99, -3.81, 9.103], [-7.99, -8.707, 9.103], [-2.543, -1.165, 9.364], [-2.543, -6.062, 9.364], [-5.753, -3.881, 10.438], [-5.753, -8.778, 10.438], [-7.338, -4.156, 10.53], [-7.338, -9.053, 10.53], [-7.6, -0.81, 10.88], [-7.6, -5.707, 10.88], [-2.906, -1.03, 10.928], [-2.906, -5.927, 10.928], [-3.278, -4.384, 11.217], [-3.278, -9.28, 11.217], [-4.184, -1.937, 11.312], [-4.184, -6.834, 11.312], [-4.594, -3.488, 11.488], [-4.594, -8.385, 11.488], [-8.035, -3.246, 11.67], [-8.035, -8.143, 11.67], [-0.061, -1.706, 11.965], [-0.061, -6.602, 11.965], [-1.648, -1.459, 11.833], [-1.648, -6.356, 11.833], [-5.094, -3.711, 13.017], [-5.154, -8.671, 12.993], [-7.934, -1.328, 13.469], [-7.982, -6.202, 13.481], [-3.096, -3.854, 14.79], [-3.062, -8.742, 14.557], [-4.667, -4.094, 14.509], [-4.649, -9.017, 14.472], [-4.934, -0.763, 14.881], [-5.009, -5.652, 14.769], [-0.132, -1.008, 14.946], [-0.168, -5.918, 14.973], [-0.562, -4.37, 15.209], [-0.534, -9.244, 15.093], [-1.435, -1.891, 15.321], [-1.467, -6.808, 15.353], [-1.8, -3.428, 15.628], [-1.822, -8.372, 15.499], [-5.51, -3.224, 15.587], [-5.431, -8.114, 15.57], [-5.721, -1.671, 15.956], [-5.724, -6.564, 15.882], [-7.29, -1.334, 16.001], [-7.305, -6.296, 15.993], [-2.069, -3.515, 17.237], [-2.214, -8.654, 17.049], [-5.141, -1.404, 17.451], [-5.113, -6.189, 17.337], [-1.439, -3.7, 19.825], [-1.448, -8.451, 19.558], [-2.593, -3.918, 18.692], [-2.66, -8.856, 18.563], [-3.052, -0.591, 18.868], [-2.961, -5.486, 18.727], [-6.979, -0.77, 19.987], [-6.861, -5.658, 19.722], [-7.421, -4.48, 18.705], [-7.507, -9.689, 18.692], [-7.71, -2.18, 20.245], [-7.578, -7.073, 19.51], [-8.184, -3.676, 19.928], [-8.203, -8.534, 19.64], [-3.881, -3.035, 19.131], [-3.918, -7.921, 18.945], [-4.365, -1.519, 18.841], [-4.293, -6.379, 18.692], [-5.392, -1.004, 20.02], [-5.287, -5.864, 19.88], [-7.506, -4.789, 21.006], [-7.656, -9.385, 20.994], [-9.245, -6.732, 23.294], [-11.463, -8.484, 23.272], [-10.027, -4.016, 23.275], [-12.264, -5.821, 23.268], [-14.488, -7.572, 23.296], [-8.386, -9.391, 23.169], [-10.695, -1.339, 23.281], [-12.997, -3.171, 23.288], [-7.006, -4.936, 23.18], [-13.669, -0.515, 23.269], [-7.698, -2.257, 23.286], [-7.694, -7.155, 25.317], [-9.961, -8.934, 25.326], [-8.453, -4.48, 25.308], [-10.725, -6.261, 25.322], [-13.004, -8.043, 25.321], [-6.932, -0.036, 25.3], [-9.197, -1.79, 25.319], [-11.482, -3.586, 25.321], [-13.763, -5.374, 25.329], [-12.242, -0.923, 25.32], [-14.522, -2.725, 25.315], [-9.21, -6.709, 27.548], [-11.484, -8.49, 27.548], [-9.968, -4.038, 27.548], [-12.241, -5.818, 27.548], [-14.515, -7.599, 27.548], [-8.452, -9.38, 27.548], [-10.726, -1.367, 27.548], [-12.999, -3.147, 27.548], [-6.937, -4.928, 27.548], [-13.757, -0.476, 27.548], [-7.694, -2.257, 27.548], [-7.694, -7.154, 29.771], [-9.968, -8.935, 29.771], [-8.452, -4.483, 29.771], [-10.726, -6.264, 29.771], [-12.999, -8.044, 29.771], [-6.937, -0.031, 29.771], [-9.21, -1.812, 29.771], [-11.484, -3.593, 29.771], [-13.757, -5.373, 29.771], [-12.241, -0.922, 29.771], [-14.515, -2.702, 29.771]]}, "structure_relaxed_by_DFT": {"cell_angstrom": [[-8.336, 0.0, 0.0], [0.0, -9.794, 0.0], [0.0, 0.0, 35.271]], "elements": ["O", "O", "O", "O", "Si", "Si", "O", "O", "Si", "Si", "O", "O", "O", "O", "Si", "Si", "O", "O", "Si", "Si", "O", "O", "O", "O", "O", "O", "O", "O", "Si", "Si", "O", "O", "Si", "Si", "O", "O", "O", "O", "Si", "Si", "O", "O", "Si", "Si", "O", "O", "O", "O", "O", "O", "O", "O", "Si", "Si", "O", "O", "Si", "Si", "O", "O", "O", "O", "Si", "Si", "O", "O", "Si", "Si", "O", "O", "O", "O", "O", "O", "O", "O", "Si", "Si", "O", "O", "Si", "Si", "O", "O", "O", "O", "Si", "Si", "O", "O", "Si", "Si", "O", "O", "O", "O", "Mo", "Mo", "Mo", "Mo", "Mo", "Mo", "Mo", "Mo", "Mo", "Mo", "Mo", "Mo", "Mo", "Mo", "Mo", "Mo", "Mo", "Mo", "Mo", "Mo", "Mo", "Mo", "Mo", "Mo", "Mo", "Mo", "Mo", "Mo", "Mo", "Mo", "Mo", "Mo", "Mo", "Mo", "Mo", "Mo", "Mo", "Mo", "Mo", "Mo", "Mo", "Mo", "Mo", "Mo"], "positions_angstrom": [[-5.527, -2.092, 5.5], [-5.527, -6.988, 5.5], [-7.74, -3.398, 6.55], [-7.74, -8.296, 6.55], [-0.417, -3.938, 7.697], [-0.417, -8.835, 7.697], [-0.844, -0.573, 7.425], [-0.844, -5.47, 7.425], [-4.929, -1.136, 6.72], [-4.929, -6.033, 6.72], [-5.401, -4.517, 6.678], [-5.401, -9.414, 6.678], [-5.673, -2.089, 7.857], [-5.673, -6.986, 7.857], [-6.161, -3.112, 6.639], [-6.161, -8.008, 6.639], [-1.748, -3.034, 7.692], [-1.748, -7.931, 7.692], [-2.122, -1.474, 7.845], [-2.122, -6.371, 7.845], [-3.333, -1.141, 6.838], [-3.333, -6.038, 6.838], [-7.99, -3.81, 9.103], [-7.99, -8.707, 9.103], [-2.543, -1.165, 9.364], [-2.543, -6.062, 9.364], [-5.753, -3.881, 10.438], [-5.753, -8.778, 10.438], [-7.338, -4.156, 10.53], [-7.338, -9.053, 10.53], [-7.6, -0.81, 10.88], [-7.6, -5.707, 10.88], [-2.906, -1.03, 10.928], [-2.906, -5.927, 10.928], [-3.278, -4.384, 11.217], [-3.278, -9.28, 11.217], [-4.184, -1.937, 11.312], [-4.184, -6.834, 11.312], [-4.594, -3.488, 11.488], [-4.594, -8.385, 11.488], [-8.035, -3.246, 11.67], [-8.035, -8.143, 11.67], [-0.061, -1.706, 11.965], [-0.061, -6.602, 11.965], [-1.648, -1.459, 11.833], [-1.648, -6.356, 11.833], [-5.123, -3.722, 12.995], [-5.169, -8.674, 12.975], [-7.929, -1.328, 13.457], [-7.977, -6.209, 13.471], [-3.087, -3.879, 14.685], [-3.06, -8.76, 14.495], [-4.669, -4.121, 14.486], [-4.65, -9.039, 14.456], [-4.951, -0.79, 14.817], [-5.022, -5.679, 14.72], [-0.133, -1.031, 14.949], [-0.166, -5.941, 14.976], [-0.571, -4.395, 15.184], [-0.545, -9.271, 15.087], [-1.437, -1.924, 15.281], [-1.466, -6.839, 15.328], [-1.822, -3.459, 15.591], [-1.842, -8.401, 15.485], [-5.49, -3.244, 15.565], [-5.426, -8.136, 15.548], [-5.704, -1.688, 15.938], [-5.709, -6.582, 15.87], [-7.28, -1.366, 15.981], [-7.294, -6.322, 15.975], [-2.16, -3.559, 17.165], [-2.295, -8.693, 16.999], [-5.076, -1.396, 17.388], [-5.054, -6.194, 17.284], [-1.428, -3.671, 19.72], [-1.444, -8.409, 19.469], [-2.616, -3.944, 18.662], [-2.678, -8.874, 18.549], [-3.024, -0.621, 18.849], [-2.95, -5.52, 18.714], [-6.987, -0.738, 19.96], [-6.872, -5.639, 19.71], [-7.407, -4.468, 18.665], [-7.5, -9.652, 18.646], [-7.718, -2.152, 20.121], [-7.576, -7.05, 19.433], [-8.178, -3.66, 19.891], [-8.2, -8.507, 19.607], [-3.912, -3.063, 19.077], [-3.954, -7.954, 18.91], [-4.356, -1.53, 18.82], [-4.294, -6.398, 18.686], [-5.399, -0.982, 19.943], [-5.294, -5.848, 19.831], [-7.525, -4.772, 20.973], [-7.68, -9.361, 20.952], [-9.244, -6.72, 23.32], [-11.449, -8.481, 23.294], [-10.011, -4.033, 23.327], [-12.259, -5.816, 23.294], [-14.474, -7.576, 23.323], [-8.381, -9.386, 23.235], [-10.698, -1.347, 23.308], [-12.998, -3.15, 23.314], [-6.999, -4.921, 23.25], [-13.688, -0.479, 23.328], [-7.689, -2.244, 23.339], [-7.688, -7.151, 25.339], [-9.957, -8.926, 25.349], [-8.456, -4.485, 25.348], [-10.729, -6.262, 25.345], [-12.984, -8.036, 25.346], [-6.921, -0.024, 25.344], [-9.198, -1.791, 25.343], [-11.481, -3.591, 25.338], [-13.755, -5.374, 25.35], [-12.227, -0.912, 25.341], [-14.512, -2.713, 25.344], [-9.203, -6.706, 27.531], [-11.477, -8.486, 27.531], [-9.961, -4.034, 27.531], [-12.234, -5.815, 27.531], [-14.508, -7.596, 27.531], [-8.446, -9.376, 27.531], [-10.719, -1.363, 27.531], [-12.992, -3.144, 27.531], [-6.93, -4.925, 27.531], [-13.75, -0.473, 27.531], [-7.688, -2.254, 27.531], [-7.688, -7.151, 29.754], [-9.961, -8.931, 29.754], [-8.446, -4.48, 29.754], [-10.719, -6.26, 29.754], [-12.992, -8.041, 29.754], [-6.93, -0.028, 29.754], [-9.203, -1.809, 29.754], [-11.477, -3.589, 29.754], [-13.75, -5.37, 29.754], [-12.234, -0.918, 29.754], [-14.508, -2.699, 29.754]]}, "notes_on_the_results": {"warnings": ["The face's reconstructions come from short searches, so the film or the bare face may prefer yet another.", "To fit the cell, the film's area is enlarged by over 5%. The metal's surface energy is that strained film's. The comparison with measurements used unstrained ones, so it doesn't test this one."], "why_null": "Values of work_of_adhesion_J_per_m2, work_to_part_J_per_m2, work_to_part_before_sides_relax_J_per_m2, work_to_part_by_PET_MAD_J_per_m2, given_back_as_sides_relax_J_per_m2, contact_angle_degrees, first_layer_above_highest_ceramic_atom_angstrom, first_layer_to_nearest_ceramic_atom, electron_barrier_with_HSE06_edges_eV and barrier_range_over_the_middle_atoms_eV that aren't known to be sound are left out."}, "run_times": ["search of a film's placings with PET-MAD (140 atoms): 101 s on 16 vCPUs (AMD EPYC).", "r²SCAN+rVV10 relaxation of a slab, 5 runs (44 to 140 atoms): 57 to 277 s each on 16 vCPUs (AMD EPYC, Intel Xeon).", "r²SCAN+rVV10 single point of a bare slab, 2 runs (96 atoms): 28 s each on 16 vCPUs (AMD EPYC).", "r²SCAN+rVV10 single point of a bare film in the DFT code, 2 runs (44 atoms): 45 to 91 s each on 16 vCPUs (Intel Xeon).", "r²SCAN+rVV10 single point of a joined cell, 2 runs (140 atoms): 107 to 261 s each on 16 vCPUs (AMD EPYC, Intel Xeon).", "r²SCAN+rVV10 single point of a crystal (12 atoms): 40 s on 16 vCPUs (Intel Xeon).", "HSE06 single point of a crystal (12 atoms): 16 s on 16 vCPUs (Intel Xeon).", "search of a film's placings with PET-MAD (140 atoms): 115 s on 16 vCPUs (Intel Xeon).", "r²SCAN+rVV10 relaxation of a joined cell (140 atoms): 838 s on 16 vCPUs (Intel Xeon).", "r²SCAN+rVV10 relaxation of a bare slab, 2 runs (96 atoms): 105 to 158 s each on 16 vCPUs (AMD EPYC).", "r²SCAN+rVV10 relaxation of a bare film in the DFT code, 2 runs (44 atoms): 98 to 164 s each on 16 vCPUs (AMD EPYC, Intel Xeon).", "r²SCAN+rVV10 relaxation of a metal's crystal and slab, 2 runs (8 atoms): 21 to 60 s each on 16 vCPUs (AMD EPYC, Intel Xeon)."]}